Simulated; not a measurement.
{"formula": "VAsO2Cl", "space_group": "P2_1/m", "property": "refractive index and optical absorption", "method": {"name": "r²SCAN+U by independent particles, moved to HSE06's gap, without excitons, local fields, phonons or spin–orbit coupling", "program": "dft", "known_error": "We have no test on magnets, and in our tests on 54 other crystals with direct gaps over 1.2 eV, it missed the refractive index measured below the gap by 3% on average."}, "notes": ["In a magnet one shift for all transitions is crude, and those within an ion's own shell, which colour many such crystals, are missing.", "The onsets share the error of HSE06's gap. In our tests on seven magnetic oxides of Ti or V, HSE06's gap was 0.9 to 2.2 eV wider than the measured one.", "The remaining notes are on the crystal's structure and ground state.", "In our tests on oxides, the gap in r²SCAN with a U missed measured ones by 0.5 eV on average, and was about as often too wide as too narrow.", "r²SCAN+U can choose the wrong magnetic order, or give one to a crystal that really has none."], "values": {"refractive_index_at_long_wavelengths": 2.02, "electronic_permittivity": 4.1, "refractive_index_at_589_nm": 2.07, "refractive_index_at_589_nm_by_polarisation": {"nearly perpendicular to the bc plane": 1.99, "at 10° from c": 2.09, "along b": 2.14}, "birefringence_at_long_wavelengths": 0.136, "birefringence_at_589_nm": 0.147, "abbe_number": 30, "onset_of_direct_absorption_at_1_per_μm_eV": 4.08, "onset_above_band_gap_eV": 0.3, "onset_of_direct_absorption_at_10_per_μm_eV": 5.33, "direct_absorption_at_589_nm_per_μm": 0, "efficiency_of_an_ideal_solar_cell_0.5_μm_thick_by_direct_absorption_percent": 0.0}, "structure": {"cell": {"a": 5.912, "b": 3.748, "c": 7.212, "beta": 105.56}, "sites": [["V", "2e", 0.2066, 0.25, 0.4759], ["As", "2e", 0.1486, 0.25, 0.9072], ["O", "2e", 0.9519, 0.25, 0.0718], ["O", "2e", 0.9703, 0.25, 0.6574], ["Cl", "2e", 0.5469, 0.25, 0.3231]], "relaxed_in": "r²SCAN+U (U = 1 eV on V)", "starting_structure": "a calculated one from the Open Quantum Materials Database"}, "ground_state": {"method": "r²SCAN+U", "program": "dft", "energy_above_hull_meV_per_atom": 193, "magnetic_order": "antiferromagnetic"}, "notes_on_the_results": {"notes": ["Every transition is moved up by 0.94 eV, which makes the least direct gap 3.81 eV, as in HSE06. The band gap in HSE06 is 3.78 eV, and without phonons nothing is absorbed between the two.", "The transition across r²SCAN+U's least direct gap is weak: its Kane energy 2|p|²/m is 0.01 eV, as a mean over polarisations. The first transition at that point whose mean Kane energy is 1 eV or more lies 1.72 eV higher.", "The polarisations' onsets lie close together: their spread, from where one reaches 1 per μm to where all do, is 0.04 eV.", "Up to 11 eV, the mean ε₂, smoothed by 0.1 eV, has peaks of 3.9 at 6.4 eV and 7.9 at 8.6 eV."]}, "run_times": {"this_property": ["HSE06 single point with band energies (20 atoms, 30 k-points, bands at 10 k-points, spin-polarised): 81 s on 16 vCPUs (Intel Xeon).", "r²SCAN+U single point with independent-particle optics (20 atoms, 120 k-points, 60-point k-mesh for the optics, 178 bands, k·p interpolation between the k-points, spin-polarised): 1.9 min on 16 vCPUs (Intel Xeon).", "r²SCAN+U single point with independent-particle optics (20 atoms, 120 k-points, 1 k-point for the optics, 53 empty bands, spin-polarised): 28 s on 16 vCPUs (Intel Xeon).", "Together these used 59 vCPU-minutes."]}}